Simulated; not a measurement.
{"formula": "ScNiSn2", "space_group": "Cmcm", "property": "plasma frequency and Fermi velocity", "method": {"name": "r²SCAN", "program": "The DFT code and BoltzTraP2 26.3.1", "known_error": "In our tests on 28 metals, its plasma frequencies missed the measured ones by 13% in the median and were mostly too high, most of all in the magnets Fe and FeSn, at 1.7 and 2.6 times the measured."}, "notes": ["BoltzTraP2 interpolated the bands from 605 irreducible k-points. The sums over the Fermi surface are at 300 K, without spin–orbit coupling. The plasma frequency is Drude's, unscreened. All electrons are taken to have one mean free path λ, which isn't calculated. Correlations that make electrons heavier are left out.", "The remaining notes are on the crystal's structure and ground state.", "r²SCAN puts grey tin, the reference for Sn, about 0.1 eV per atom too far below white tin, the metal (against the real difference in Mehl et al., arXiv:2010.07168). So a metal's formation energy can be about 0.1 eV too high for each Sn atom, as our fit to measured intermetallics also finds, with a wide scatter. That changes its energy above the hull only where elemental Sn is a competing phase."], "structure": {"cell": {"a": 4.131, "b": 10.841, "c": 6.965}, "sites": [["Sc", "4c", 0, 0.0674, 0.25], ["Ni", "4c", 0, 0.8079, 0.25], ["Sn", "8f", 0, 0.3617, 0.0364]], "relaxed_in": "r²SCAN", "starting_structure": "a calculated one from the Alexandria database"}, "values": {"plasma_frequency_eV": 3.81, "rms_fermi_velocity_1e5_m_per_s": 4.98, "resistivity_times_mean_free_path_1e-16_ohm_m2": 17.6, "lowest_plasma_frequency_eV": 3.4, "highest_plasma_frequency_eV": 4.01, "resistivity_times_mean_free_path_along_best_axis_1e-16_ohm_m2": 15.4, "resistivity_times_mean_free_path_along_worst_axis_1e-16_ohm_m2": 22.5}, "ground_state": {"method": "r²SCAN", "program": "dft", "energy_above_hull_meV_per_atom": 82, "magnetic_order": "none"}, "notes_on_the_results": {"notes": ["The plasma frequency is 4.01 eV along b, 3.98 along c and 3.40 along a, with a root mean square of 3.81. On their own k-mesh, these sums have 0.44 states per eV and atom at the Fermi level.", "The resistivity times λ is 15.4 × 10⁻¹⁶ Ω m² along c, 16.3 along b and 22.5 along a, with a harmonic mean of 17.6."]}, "run_times": {"this_property": ["r²SCAN single point with band energies (8 atoms, 300 k-points, bands at 102 k-points): 30 s on 4 vCPUs (Intel Xeon).", "r²SCAN single point with band energies, 4 runs (8 atoms, 300 k-points): from 10 s to 27 s (both of those: bands at 320 k-points) on 16 vCPUs, summing to 72 s.", "BoltzTraP2, band interpolation and Boltzmann transport, 3 runs (8 atoms, 6 bands): from 4 s (102 irreducible k-points) to 6 s (605 irreducible k-points) on 4 vCPUs (AMD EPYC), summing to 15 s.", "Together these used 22 vCPU-minutes."]}}